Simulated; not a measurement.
{"film": "amorphous In–Ga–Zn oxide (In:Ga:Zn = 1:1:2)", "defect": "one added H", "method": "Plane-wave PAW DFT in VASP 6.6.1, with the potentials In_d, Ga_d_GW, Zn, O and H, at 450 eV, in a periodic amorphous cell of about 72 metal atoms, made self-consistent at the one k-point (¼, ¼, ¼). Each run begins with a rough one in PBEsol, which in a charged cell gives a BRMIX warning, as it starts from neutral atoms. Every run is a single point at a structure that r²SCAN relaxed in our DFT code, in a cell that a learned potential had quenched. A defect's structure is a minimum from a search about one site. It needn't be the lowest there, nor its charge the stable one. The cell has one defect for about 100 O, and a uniform background cancels any charge. Its O are matched to the perfect film's by the least movement, which also names any vacant site, and a distance from the defect is from the nearest of that site and its H. r²SCAN and LAK are meta-GGAs, and HSE06 is a screened hybrid. A quadrupole coupling, as NMR sees it, is C_Q = eQV_zz/h, where V_zz is the largest principal value in size of the electric field gradient at the nucleus, with the atoms at rest and no spin. η is that tensor's asymmetry, from 0 to 1, and near 1 the sign of C_Q means little. Q is 2.85783 for ²H, −25.58 for ¹⁷O, 772 for ¹¹⁵In, 107 for ⁷¹Ga and 122 for ⁶⁷Zn, in mb (Pyykkö, Mol. Phys. 116, 1328, 2018), the last good to 8%. The cores are frozen, so their polarisation is left out. The atoms described are any H, any hydroxyl's O, the nearest metal to any H on metal and, where electrons are trapped, the nearby metal or pair of metals whose spheres gain most s electrons in r²SCAN. Beside an H, those must also match the metals that hold the electrons in our DFT code. If that leaves no O or no metal, the most changed one is added, which is that within 4 Å whose 1s level the defect moves most, up or down. In, Ga and Zn count as bonded to O within 2.65, 2.35 and 2.5 Å, and to H within 2.45, 2.2 and 2.25, and H to O within 1.3.", "film's_making": "The film is modelled by 8 cubic, periodic and stoichiometric cells of 162 atoms, with no surface and no hydrogen of their own. A learned potential cooled each from a melt, at 30 K/ps from 1,900 to 700 K, at no pressure. Most compositions were cooled more slowly, but those like this one then tend to crystallise. r²SCAN relaxed the cells to zero pressure, though a cube keeps a shear stress of about 1 GPa, and aged them: it put a vacancy (neutral, and +2) or a proton at each O, or a hydride beside each metal atom, relaxed, undid that and relaxed again, and kept any form that was over 0.04 eV lower with no O–O or metal–metal bond. A wider search can still find lower ones. A sputtered or ALD film isn't made so, and its structure may differ.", "known_errors": "Against PySCF's r²SCAN with all electrons in 11 small molecules, the gradients at In, Ga and Zn were on average 10 to 12% too small with the usual potentials, and 2 to 4% with semicore ones, which free the next s and p shells. With either they were about 4% too small at O, and 3% too large at H. In four cells of amorphous InGaZnO₄, semicore potentials raised In's by 10%, Ga's by 9% and Zn's by 4%. No value here is corrected for that. In five defects' cells with the usual potentials, a cutoff of 600 eV or four k-points moved an element's in r²SCAN by under 1% on average. No larger cell was tried, and no second code has repeated a film.", "lab_check": "Against seven measured couplings of Zn, Ga and O in crystalline oxides and hydroxides, r²SCAN's median miss was 20%, which misses our bar of 15%, LAK's 20% and HSE06's 18%. r²SCAN's were 20 to 26% too small at three Ga, 43% at the one Zn, and up to 17% too large at three O. With semicore potentials, which we tried afterwards, its median miss was 18%. We found none at In or H, or in a film.", "series": "Quadrupole couplings: added H atoms in amorphous In–Ga–Zn oxide (In:Ga:Zn = 1:1:2)", "cell": {"name": "cell 3, site 120", "atoms_with_no_defect": "In18 Ga18 Zn36 O90", "side_Å": 12.61, "film's_density_g/cm³": 5.67}, "charge": "−1", "hydrogen_is": "H on metal", "atoms_within_4_Å_of_the_defect_or_described_below,_by_their_numbers_in_this_cell,_xyz_in_Å": "H 162: 0.00 0.00 0.00; Zn 44: 0.50 1.01 1.23; In 5: -0.58 -1.46 -1.07; Zn 55: -0.47 1.68 -1.46; O 73: -1.22 1.94 0.62; O 100: 1.51 -1.25 -1.56; O 120: 1.75 -0.44 1.86; O 156: -1.29 0.18 -2.32; O 127: -0.26 -2.71 0.80; O 97: 1.55 1.79 -1.69; Zn 52: 2.65 0.30 -1.25; Ga 18: -2.43 1.03 1.68; O 143: -2.08 -0.79 2.20; O 119: -2.47 -1.96 -0.38; Zn 43: 1.09 -2.18 2.06; O 92: 1.73 2.71 0.88; O 76: 0.43 1.55 3.20; Ga 35: -2.13 -2.65 1.34; O 141: -0.14 3.67 -1.29; O 93: 3.85 0.73 0.34", "about_this_form": ["This form came from a search for H on metal, which usually isn't the lowest at this charge: in r²SCAN a hydroxyl beside a metal–metal bond is often lower.", "The film doesn't go back once this defect is undone, so its changes include a lasting rearrangement."], "nuclei": [{"nucleus": "²H of atom 162", "is": "an H on metal", "neighbours_(and_how_many_O_each_metal_has)": "Zn at 1.67 Å (4 O), In at 1.90 Å (5 O); nearest O at 2.37 and 2.50 Å", "C_Q_MHz": {"r²SCAN": 0.079, "LAK": 0.081, "HSE06": 0.082}, "η": {"r²SCAN": 0.12, "LAK": 0.12, "HSE06": 0.13}}, {"nucleus": "¹⁷O of atom 73", "is": "the most changed O within 4 Å", "neighbours_(and_how_many_O_each_metal_has)": "Ga at 1.85 Å (4 O), Zn at 1.99 Å (4 O), Zn at 2.04 Å (4 O), Zn at 2.22 Å (4 O)", "from_the_defect_Å": 2.37, "in_the_perfect_film": "Ga at 1.87 Å (4 O), Zn at 1.89 Å (4 O), Zn at 2.12 Å (4 O), Zn at 2.23 Å (4 O)", "moved_from_there_Å": 0.24, "in_the_perfect_film_in_r²SCAN": {"C_Q_MHz": 3.08, "η": 0.47}, "C_Q_MHz": {"r²SCAN": -3.5, "LAK": -3.36, "HSE06": -3.71}, "η": {"r²SCAN": 0.74, "LAK": 0.67, "HSE06": 0.72}}, {"nucleus": "⁶⁷Zn of atom 44", "is": "the nearest metal to an H on metal", "neighbours": "O at 2.02, 2.04, 2.04 and 2.13 Å; H at 1.67 Å; nearest metal Zn at 2.82 Å", "from_the_defect_Å": 1.66, "in_the_perfect_film": "O at 1.88, 1.89, 2.01 and 2.07 Å; nearest metal Zn at 2.76 Å", "moved_from_there_Å": 0.26, "in_the_perfect_film_in_r²SCAN": {"C_Q_MHz": -25.9, "η": 0.34}, "C_Q_MHz": {"r²SCAN": 26.9, "LAK": 27.8, "HSE06": 27.8}, "η": {"r²SCAN": 0.14, "LAK": 0.14, "HSE06": 0.15}}], "other_atoms_within_4_Å": {"columns": "the atom (and its neighbours), its distance from the defect in Å, C_Q in MHz in the perfect film in r²SCAN, the same here in r²SCAN, LAK and HSE06, and η here in r²SCAN", "rows": ["In 5 (5 O and 1 H, was 5 O) 1.90 261 -170 -169 -178 0.23", "Zn 55 (4 O) 2.27 -32.2 -28.3 -28.6 -29.6 0.82", "O 100 (In2Zn2) 2.50 2.65 -2.08 -1.97 -2.17 0.80", "O 120 (InZn3, was InZn2) 2.60 4.40 1.57 1.50 1.62 0.59", "O 156 (In2Zn) 2.66 4.74 4.46 4.13 4.69 0.36", "O 127 (InGaZn2) 2.84 2.45 2.74 2.69 2.76 0.10", "O 97 (GaZn3) 2.91 0.98 -1.18 -1.13 -1.20 0.92", "Zn 52 (4 O) 2.94 28.0 28.4 29.0 28.9 0.35", "Ga 18 (4 O) 3.13 -11.4 16.3 16.3 16.9 0.28", "O 143 (Ga3) 3.13 5.48 5.50 5.17 5.71 0.61", "O 119 (In2Ga) 3.17 4.21 4.04 3.72 4.28 0.54", "Zn 43 (4 O) 3.19 30.7 25.6 26.1 26.1 0.58", "O 92 (Ga2Zn2) 3.34 3.18 2.58 2.47 2.70 0.21", "O 76 (InZn3) 3.58 1.22 0.94 0.86 0.98 0.20", "Ga 35 (5 O) 3.65 -26.7 26.5 26.9 27.2 0.61", "O 141 (GaZn3) 3.89 -1.15 -1.12 -1.01 -1.21 0.23", "O 93 (GaZn3) 3.93 3.28 -2.40 2.28 -2.55 0.97"]}, "run_times": ["r²SCAN ground state, with core levels and field gradients, in VASP, 2 runs (162 to 163 atoms): 491 to 626 s each on 16 vCPUs (AMD EPYC, Intel Xeon).", "LAK ground state, with core levels and field gradients, in VASP (163 atoms): 632 s on 16 vCPUs (Intel Xeon).", "HSE06 ground state, with core levels and field gradients, in VASP (163 atoms): 3,820 s on 16 vCPUs (AMD EPYC)."]}